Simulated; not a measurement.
{"formula": "Bi2O3", "space_group": "P6_3mc", "property": "Raman spectrum", "method": {"name": "harmonic modes at Γ, from force constants, Born charges and Raman tensors by perturbation theory in r²SCAN, with Placzek's formula for a powder's areas at 532 nm and 300 K, off resonance", "program": "The DFT code, with our own scripts for the modes, their symmetries and their areas", "known_error": "In our tests on 40 insulators, half of 110 measured Raman lines were met within 1.4%, and nine in ten within 7%; none of those crystals had an imaginary mode at Γ."}, "notes": ["Strongest means of largest area. Widths aren't calculated, and a narrow line may stand taller.", "A mode whose frequency is imaginary or zero has no Raman strength.", "Only a few kinds of bond are examined in naming a mode's motion, so it may also stretch others.", "A negative frequency is an imaginary one.", "The vibrations are calculated without spin–orbit coupling, which can shift them with such heavy atoms.", "Stability away from Γ wasn't calculated.", "The remaining notes are on the crystal's structure and ground state.", "A real form can lie above another if it is made at high pressure or temperature. DFT can also misrank two forms, as r²SCAN puts rutile above anatase, and hcp Co above bcc.", "The gap in r²SCAN is typically 20 to 30% too narrow, by our tests.", "With spin–orbit coupling a gap in r²SCAN is usually too narrow, so it needn't be nearer the real one than the gap without."], "caution": "Some of these results are doubtful; see the notes after them.", "structure": {"cell": {"a": 7.692, "c": 5.952}, "sites": [["Bi", "2b", "1/3", "2/3", 0], ["Bi", "6c", 0.1748, 0.8252, 0.504], ["O", "6c", 0.1267, 0.8733, 0.1125], ["O", "6c", 0.4608, 0.5392, 0.7832]], "relaxed_in": "r²SCAN", "starting_structure": "a calculated one from the Materials Project"}, "values": {"lines_allowed_by_symmetry": 25, "strongest_line_cm-1": null, "strongest_line_percent_of_area": null, "strongest_line_efficiency_1e-9_per_cm_per_sr": null, "total_efficiency_1e-9_per_cm_per_sr": null, "lines": [{"frequency_cm-1": -36, "symmetry": "E1", "area_percent_of_strongest": null, "kinetic_energy_and_motion": "Bi 58%, O 42%"}, {"frequency_cm-1": 39, "symmetry": "E2", "area_percent_of_strongest": null, "kinetic_energy_and_motion": "Bi 89%"}, {"frequency_cm-1": 63, "symmetry": "E2", "area_percent_of_strongest": null, "kinetic_energy_and_motion": "Bi 97%"}, {"frequency_cm-1": 74, "symmetry": "E2", "area_percent_of_strongest": null, "kinetic_energy_and_motion": "Bi 93%"}, {"frequency_cm-1": 81, "symmetry": "E1", "area_percent_of_strongest": null, "kinetic_energy_and_motion": "Bi 96%"}, {"frequency_cm-1": 109, "symmetry": "A1", "area_percent_of_strongest": null, "kinetic_energy_and_motion": "Bi 83%, O 17%"}, {"frequency_cm-1": 113, "symmetry": "E1", "area_percent_of_strongest": null, "kinetic_energy_and_motion": "Bi 87%"}, {"frequency_cm-1": 126, "symmetry": "E2", "area_percent_of_strongest": null, "kinetic_energy_and_motion": "Bi 75%, O 25%"}, {"frequency_cm-1": 149, "symmetry": "A1", "area_percent_of_strongest": null, "kinetic_energy_and_motion": "Bi 79%, O 21%"}, {"frequency_cm-1": 160, "symmetry": "E1", "area_percent_of_strongest": null, "kinetic_energy_and_motion": "O 58%, Bi 42%"}, {"frequency_cm-1": 186, "symmetry": "E2", "area_percent_of_strongest": null, "kinetic_energy_and_motion": "O 95%"}, {"frequency_cm-1": 201, "symmetry": "E1", "area_percent_of_strongest": null, "kinetic_energy_and_motion": "O 81%, Bi 19%"}, {"frequency_cm-1": 208, "symmetry": "E2", "area_percent_of_strongest": null, "kinetic_energy_and_motion": "O 82%, Bi 18%; stretches Bi–O"}, {"frequency_cm-1": 214, "symmetry": "A1", "area_percent_of_strongest": null, "kinetic_energy_and_motion": "O 61%, Bi 39%"}, {"frequency_cm-1": 262, "symmetry": "E2", "area_percent_of_strongest": null, "kinetic_energy_and_motion": "O 86%"}, {"frequency_cm-1": 266, "symmetry": "E1", "area_percent_of_strongest": null, "kinetic_energy_and_motion": "O 99%; stretches Bi–O"}, {"frequency_cm-1": 315, "symmetry": "A1", "area_percent_of_strongest": null, "kinetic_energy_and_motion": "O 96%; stretches Bi–O"}, {"frequency_cm-1": 327, "symmetry": "E2", "area_percent_of_strongest": null, "kinetic_energy_and_motion": "O 99%; stretches Bi–O"}, {"frequency_cm-1": 347, "symmetry": "E1", "area_percent_of_strongest": null, "kinetic_energy_and_motion": "O 98%; stretches Bi–O"}, {"frequency_cm-1": 389, "symmetry": "A1", "area_percent_of_strongest": null, "kinetic_energy_and_motion": "O 99%"}, {"frequency_cm-1": 443, "symmetry": "E1", "area_percent_of_strongest": null, "kinetic_energy_and_motion": "O 97%; stretches Bi–O"}, {"frequency_cm-1": 448, "symmetry": "E2", "area_percent_of_strongest": null, "kinetic_energy_and_motion": "O 96%; stretches Bi–O"}, {"frequency_cm-1": 495, "symmetry": "A1", "area_percent_of_strongest": null, "kinetic_energy_and_motion": "O 96%; stretches Bi–O"}, {"frequency_cm-1": 529, "symmetry": "E2", "area_percent_of_strongest": null, "kinetic_energy_and_motion": "O 97%; stretches Bi–O"}, {"frequency_cm-1": 546, "symmetry": "E1", "area_percent_of_strongest": null, "kinetic_energy_and_motion": "O 98%; stretches Bi–O"}], "optical_modes_by_where_symmetry_allows_them": {"Raman": "10E2", "Raman and infrared": "6A1 + 9E1", "neither Raman nor infrared": "3A2 + 7B1 + 3B2"}, "mean_electronic_permittivity": 7.1}, "ground_state": {"method": "r²SCAN", "program": "dft", "energy_above_hull_meV_per_atom": 52, "magnetic_order": "none"}, "notes_on_the_results": {"notes": ["Its lines under 50 cm⁻¹ aren't counted among the strongest, in the shares or in the efficiencies. They lie close to the laser's own line, and their areas go nearly as the inverse square of an unsure frequency. As calculated, and in percent of the strongest line above 50 cm⁻¹, the area is 26 at 39 cm⁻¹.", "By the unsettled areas, the line of largest area above 50 cm⁻¹, at 109 cm⁻¹ and of symmetry A1, has an efficiency of 1154 × 10⁻⁹ per cm and steradian, and 23% of the area of all the transverse lines above 50 cm⁻¹. Together, they have 5042 × 10⁻⁹ per cm and steradian.", "No strongest line or area counts as a value, since the structure is unstable as calculated.", "In the vibration at 109 cm⁻¹, with the largest move of an atom taken as 0.1 Å, the first-order changes of length include −0.06 to +0.09 Å for Bi–O (2.13 to 2.55 Å long, and changing most at 2.55).", "For the three strongest lines above 50 cm⁻¹ by the unsettled areas, the sites with at least 15% of the kinetic energy are: Bi1 (52%) and Bi2 (31%) in the A1 line at 109 cm⁻¹; Bi2 (75%) and O1 (17%) in the A1 line at 149 cm⁻¹; Bi2 (71%) and Bi1 (25%) in the E1 line at 81 cm⁻¹. An element's sites are numbered in the structure's order.", "With a least direct gap of only 2.20 eV in r²SCAN, the Raman strengths are rough, and in our test a gap of 1.2 eV gave ZnO the wrong strongest line. They grow fast as a gap narrows, so any error in the gap shows in them, and a laser of 2.33 eV that is near the real gap, or above it, gives other strengths, by resonance.", "An imaginary frequency means that in r²SCAN the crystal would distort along that vibration. Moving the atoms along the vibration at 79i cm⁻¹ would lower the space group to P31c.", "Polar modes are given at their transverse frequencies, with only the Raman area that is scattered within about 15 cm⁻¹ of those. Their longitudinal and oblique waves scatter at other frequencies, up to 611 cm⁻¹, and are left out of the lines, the total and the shares.", "An imaginary mode, B2 at 79i cm⁻¹, isn't Raman-active, and so isn't among the lines.", "The remaining notes are on the crystal's structure and ground state.", "The crystal lies 52 meV per atom above another structure of this formula, a measured one (COD 1526458) in space group P2_1/c."]}, "run_times": {"this_property": ["r²SCAN DFPT Γ-point phonons, permittivity and Born charges with their ground state (20 atoms, 80 k-points, further k-points of its own for the field's response): 87 s on 16 vCPUs (AMD EPYC).", "r²SCAN DFPT Raman tensors and χ⁽²⁾ with their ground state (20 atoms, 36 k-points, further k-points of its own for the field's response): 1.9 min on 16 vCPUs (AMD EPYC).", "Together these used 54 vCPU-minutes."]}}